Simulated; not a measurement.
{"formula": "AgHI", "space_group": "C2/m", "property": "Bader charges", "method": {"name": "r²SCAN+rVV10, with Bader's analysis of the density", "program": "our DFT code", "known_error": "In our tests on over 100 crystals, our DFT code's and VASP's mean charges of an element differed by 0.01 e in the median, and by about 0.3 e at most, in perchlorates, where our DFT code's match a calculation with all the electrons."}, "notes": ["A Bader charge is not an oxidation state: in a salt it's usually smaller, and in an alloy it also counts how the atoms share the space.", "Our own script averages the atoms' charges, and gives any maximum of the density on a bond between two like atoms of a non-metal or metalloid to those atoms.", "The values leave out spin–orbit coupling.", "The remaining notes are on the crystal's structure and ground state.", "r²SCAN+rVV10 puts Cu's and Ag's filled d levels too high, so such a compound's gap is typically 1 to 2 eV too narrow, and can close.", "With spin–orbit coupling a gap in r²SCAN+rVV10 is usually too narrow, so it needn't be nearer the real one than the gap without."], "structure": {"cell": {"a": 7.681, "b": 4.455, "c": 9.502, "beta": 105.62}, "sites": [["Ag", "4i", 0.1385, 0, 0.4168], ["H", "4i", 0.0221, 0, 0.9696], ["I", "4i", 0.2446, 0, 0.7294]], "relaxed_in": "r²SCAN+rVV10", "starting_structure": "a calculated one from the Alexandria database"}, "values": {"mean_charges_e": {"Ag": 0.31, "H": -0.01, "I": -0.3}, "mean_basin_volumes_Å3": {"Ag": 21.5, "H": 9.5, "I": 43.0}}, "ground_state": {"method": "r²SCAN+rVV10", "program": "our DFT code", "energy_above_hull_meV_per_atom": 17, "magnetic_order": "none"}, "notes_on_the_results": {"notes": ["The basins leave out 5% of the cell, where the density is under 0.001 electrons per bohr³."]}, "run_times": {"this_property": ["Our DFT code, r²SCAN+rVV10 single point with Bader charges (6 atoms, 300 k-points): 16 s on 4 vCPUs (Intel Xeon)."]}}